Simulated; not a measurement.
{"formula": "K2CaSnTe4", "space_group": "I-42m", "property": "spin–orbit splittings at the band edges", "method": {"name": "r²SCAN with spin–orbit coupling", "program": "dft", "known_error": "In our tests on 11 semiconductors with no atom heavier than tellurium, r²SCAN's split-off energies were typically 5% under the measured ones (in Carrier and Wei, arXiv:cond-mat/0403409), while its gaps are usually too narrow, and its spin splittings have had only one test against measurement (Sakano et al., arXiv:1205.3005)."}, "notes": ["The bands, and so the gap, were made self-consistent with spin–orbit coupling, with no atom moved.", "Coordinates of k are in the reciprocal axes of the conventional cell.", "The remaining notes are on the crystal's structure and ground state.", "The gap in r²SCAN+rVV10 is typically 20 to 30% too narrow, by our tests."], "structure": {"cell": {"a": 8.534, "c": 7.705}, "sites": [["K", "4c", 0, 0.5, 0], ["Ca", "2a", 0, 0, 0], ["Sn", "2b", 0, 0, 0.5], ["Te", "8i", 0.1835, 0.1835, 0.2822]], "relaxed_in": "r²SCAN+rVV10", "starting_structure": "a calculated one, made by putting other elements into a structure from the Materials Project or the Crystallography Open Database and relaxing it with the learned potential PET-OMat"}, "values": {"r²SCAN_gap_without_the_coupling_eV": 1.33, "r²SCAN_gap_with_the_coupling_eV": 1.27, "valence_top_at": "near k = (0.17, 0.15, 0)", "conduction_bottom_at": "zone-boundary point k = (1, 0, 0)", "valence_split_off_energy_eV": 0.47, "valence_spin_splitting_meV": 15, "conduction_spin_splitting_meV": 0, "conduction_spin_splitting_coefficient_α_eV_Å": "under 0.05"}, "ground_state": {"method": "r²SCAN+rVV10", "program": "dft", "energy_above_hull_meV_per_atom": 31, "magnetic_order": "none"}, "notes_on_the_results": {"notes": ["Without the coupling, the valence edge at the zone-boundary point k = (1, 0, 0) has three levels within 73 meV. With it, the second pair of levels there lies 7.9 meV lower than the first, and the third 473 meV lower. That fits one threefold level which the crystal field has split, with a split-off energy of 466 meV, though the levels' orbitals weren't examined.", "Without the coupling, the conduction edge isn't a threefold level that lies clear of the other bands, so it gets no split-off energy.", "Spins at the valence edge: the band's two branches lie 15 meV apart. The edge lies 0.163 Å⁻¹ from Γ, where time reversal makes them meet, and 21 meV higher than the band there. That is more than the splitting, so the edge has been moved by something else, and no linear coefficient describes it.", "Spins at the conduction edge: the band's two branches lie within 1 meV of each other. Near the zone-boundary point k = (1, 0, 0) they have no splitting that is linear in k, or one with a coefficient under 0.05 eV Å. The fit gives about 0.031, which is too small to be resolved here."]}, "run_times": {"this_property": ["r²SCAN single point, 2 runs (8 atoms): 11 s (32 k-points) and 20 s (144 k-points) on 4 vCPUs (Intel Xeon).", "r²SCAN single point with band energies, 2 runs (8 atoms, 32 k-points): 15 s (bands at 17 k-points) and 28 s (bands at 36 k-points) on 4 vCPUs (Intel Xeon).", "r²SCAN+SOC single point with band energies (8 atoms, 32 k-points, with a search for the band edges over many further k-points): 42 s on 16 vCPUs (Intel Xeon).", "Together these used 16 vCPU-minutes."]}}